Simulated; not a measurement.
{"formula": "In2Te3", "space_group": "Imm2", "property": "a calculation that gave no result", "of": "the electronic and static permittivities, Born charges and optical vibrations at Γ", "method": {"name": "the dielectric response, starting from the crystal as relaxed in HSEsol", "program": "our DFT code", "in_general": "Perturbation theory gives the electronic permittivity and Born charges, without dispersion corrections. Where it can't take the ground state's functional, the crystal is relaxed in another. Harmonic vibrations give the ions' part. Against measurements, r²SCAN's electronic permittivity was typically 5% off (HSE06's 2%), at worst 31% high or 66% low, and the top frequency 3%. Across 120 crystals, r²SCAN's static permittivity was typically 4% off below 20, and 21% above. Our DFT code gives the electrons' response and force constants. A repeat uses VASP. Our own scripts take slopes where VASP gives only forces or Berry phases, impose symmetry and sum rules, find the modes, and apply Gonze and Lee's formulas.", "caveats": ["The real crystal is zinc blende with a third of its In sites empty, at random or in a large superstructure. This is a small ordered model of it, in Imm2."]}, "notes": ["Its times may leave out other runs that it had begun."], "structure": {"cell": {"a": 4.354, "b": 13.097, "c": 6.175}, "sites": [["In", "4d", 0, 0.16, 0], ["Te", "2a", 0, 0, 0.2791], ["Te", "4d", 0, 0.3499, 0.209]], "relaxed_in": "HSEsol", "starting_structure": "a calculated one from the Materials Project"}, "notes_on_the_results": {"notes": ["It was stopped before it finished."]}, "run_times": {"this_calculation": ["Our DFT code, HSEsol DFPT Γ-point phonons with their ground state (5 atoms, 72 k-points): 7.4 min on 16 vCPUs (AMD EPYC).", "Our DFT code, r²SCAN DFPT Γ-point phonons with their ground state, 2 runs (5 atoms): 43 s (72 k-points) and 87 s (240 k-points) on 16 vCPUs.", "Our DFT code, HSEsol single point (5 atoms, 48 k-points): 75 s on 16 vCPUs (Intel Xeon).", "Our DFT code, HSEsol DFPT permittivity and Born charges with their ground state (5 atoms, 48 k-points): 19 min on 16 vCPUs (AMD EPYC).", "Our DFT code, HSEsol DFPT permittivity and Born charges with their ground state, unfinished (5 atoms, 243 k-points): 5.0 h on 16 vCPUs (Intel Xeon).", "Together these used 88 vCPU-hours."]}}